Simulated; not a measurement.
{"formula": "Ag2Ga2Se3S", "space_group": "C2", "property": "point defect", "of": {"defect": "Mn on Ga's site"}, "method": {"name": "HSE06 supercell at one k-point, with the atoms held where r²SCAN left them after a search in PBEsol, and corrected for its size", "program": "VASP 6.6.1, with our DFT code for the band gap and the permittivities, and pydefect 0.10.1 for the correction", "known_error": "Twelve levels of V to Ni in five semiconductors, none an oxide or halide, lay 0.2 eV too near the valence band on average and up to 0.75."}, "notes": ["Charges from +4 to −2 were calculated, in a supercell of 48 atoms whose images lie 10.9 Å apart. There, at one mean-value k-point, away from Γ, VASP relaxed 36 defect structures with PBEsol, and then, with r²SCAN, the best at each charge that the defect held. A relaxation stops, often at its first step in the second functional, once it is predicted to gain under 4 meV more in the first or 8 meV in the second, and that gain is counted. One that runs out of steps may have up to 50 meV left. The size correction (after Kumagai and Oba) uses a static permittivity of 10.1 to 10.4 by axis.", "Where Mn has a partly filled d or f shell, its levels are less sure, since its structures and spins are r²SCAN's, and a hybrid too can misplace such a shell.", "Only the nearest neighbours are listed, so longer bonds may be left out.", "The remaining notes are on the crystal's structure and ground state.", "r²SCAN puts Cu's and Ag's filled d levels too high, so such a compound's gap is typically 0.6 to 1.1 eV too narrow, and can close."], "caution": "Some of these results are doubtful; see the notes after them.", "values": {"host_band_gap_eV": 1.64, "stable_charges": [0, -1], "transition_levels": [{"charges": "0/-1", "above_valence_band_eV": null, "below_conduction_band_eV": null}]}, "structure": {"cell": {"a": 12.29, "b": 6.011, "c": 5.883, "beta": 118.43}, "sites": [["Ag", "4c", 0.1139, 0, 0.8276], ["Ga", "4c", 0.1246, 0.4961, 0.3764], ["Se", "2a", 0, 0.7206, 0], ["Se", "4c", 0.2429, 0.2359, 0.2699], ["S", "2b", 0, 0.3002, 0.5]], "relaxed_in": "r²SCAN", "starting_structure": "a calculated one from the Materials Project"}, "ground_state": {"method": "r²SCAN", "program": "our DFT code", "energy_above_hull_meV_per_atom": 2, "magnetic_order": "none"}, "notes_on_the_results": {"notes": ["VASP then ran HSE06 on four of the defect's structures and on the perfect cell, with the atoms held. Those are the states that were stable in r²SCAN or might become so, and the hybrid hasn't tested any other charge. The valence-band top is the perfect cell's highest level, moved by r²SCAN's step from its k-point to the true top, and the gap of 1.6 eV is HSE06's by our DFT code.", "A carrier is widely spread in the hybrid. In so small a cell its exchange with itself and the size correction then make its level too deep, so that isn't settled. In our tests such acceptors came out 0.15 to 0.35 eV deeper than measured.", "As the Fermi level rises through the gap, the defect's charge goes from 0 to −1. (0/−1) isn't settled, and came out 0.33 eV above the valence-band top and 1.32 eV below the conduction-band bottom. No positive state was found to be stable in the gap (though the crossing (+1/0) lies only 0.04 eV inside the valence band).", "Counting from the valence-band top, the study from r²SCAN's energies, in the same gap, has (0/−1) at 0.27 eV. Not all of that study's levels are settled.", "At a charge of 0, with four unpaired electrons and 88% of the atoms' spin on one Mn, it has 1 S at 2.33 Å and 3 Se at 2.48 Å, where Ga had 1 S at 2.31 Å and 3 Se at 2.42 Å. At a charge of −1, with five unpaired electrons and 97% of the atoms' spin on one Mn, it has 1 S at 2.37 Å and 3 Se at 2.52 Å, where Ga had 1 S at 2.31 Å and 3 Se at 2.42 Å.", "At a charge of 0 a carrier has a wide orbital, which in so small a cell gains up to 0.11 eV too much by exchange with itself, so it may be bound that much less."]}, "run_times": {"this_property": ["Our DFT code, r²SCAN single point (8 atoms, 60 k-points): 11 s on 4 vCPUs (AMD EPYC).", "Our DFT code, HSE06 single point with band energies (8 atoms, 75 k-points, bands at 1 k-point): 1.7 min on 16 vCPUs (AMD EPYC).", "Our DFT code, r²SCAN single point with band energies (8 atoms, 5×5×5 k-mesh, bands at 4 k-points): 20 s on 4 vCPUs (AMD EPYC).", "Our DFT code, r²SCAN DFPT Γ-point phonons, permittivity and Born charges with their ground state (8 atoms, 135 k-points, 594-point k-mesh for the density and further k-points of its own for the field's response): 5.2 min on 16 vCPUs (AMD EPYC).", "pydefect, finite-size charge corrections, 38 runs: 2 s each on 4 vCPUs, summing to 76 s.", "Its runs, timed or not, include those on the perfect crystal, and the semilocal search for the defect's structures."]}}